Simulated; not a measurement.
{"material": "amorphous Si₆₆Mg₂₆La₈ oxide", "nominal_atomic_percent": {"La": 2.96, "Mg": 9.63, "O": 62.96, "Si": 24.44}, "how_its_cells_were_made": "The learned potential PET-MAD-S 1.6 cooled 6 melts of about 100 atoms (starting temperature 3600 to 3900 K) at 80 to 87 K/ps, with its pressure corrected to DFT's, to 45% of their starting temperature, and then to 300 K in a few ps. VASP, in r²SCAN+rVV10 without spin, then relaxed each glass's atoms and volume at 0 K. Springs kept the hot anions from pairing. So fast a quench leaves more disorder than a real glass has, and the composition may really crystallise or unmix.", "cell": "Number 4 of 6. One cell's values scatter about the glass's.", "atoms_in_the_cell": {"La": 4, "Mg": 9, "O": 63, "Si": 24}, "structure": {"method": "A learned potential's quench, last relaxed in r²SCAN+rVV10 by our DFT code.", "cubic_cell_side_angstrom": 11.087, "positions_angstrom": {"La": [[1.09, 4.4, 5.83], [5.96, 4.13, 0.15], [5.76, 10.77, 4.86], [2.3, 8.59, 9.65]], "Mg": [[7.95, 9.38, 6.92], [3.48, 6.24, 0.76], [2.59, 1.63, 3.09], [0.1, 7.99, 7.13], [4.37, 1.07, 0.27], [0.74, 7.1, 4.2], [2.56, 9.44, 1.91], [8.41, 4.77, 2.82], [8.34, 10.6, 2.15]], "O": [[7.42, 6.86, 3.09], [1.68, 11.05, 2.71], [0.3, 5.31, 3.58], [1.33, 2.95, 3.76], [10.12, 5.63, 10.06], [2.36, 6.25, 10.22], [9.74, 3.1, 10.82], [2.83, 1.97, 1.11], [4.0, 1.64, 4.54], [7.84, 9.47, 3.76], [6.0, 1.92, 0.87], [1.26, 4.13, 1.36], [8.19, 10.04, 0.31], [8.5, 5.62, 7.26], [8.49, 7.69, 10.08], [10.09, 3.41, 2.36], [3.9, 3.86, 6.21], [6.13, 8.53, 0.03], [7.65, 0.32, 6.32], [3.64, 8.45, 5.13], [11.07, 1.29, 1.05], [2.09, 8.38, 7.37], [8.21, 4.98, 0.77], [8.3, 2.95, 7.07], [9.46, 0.88, 8.15], [3.59, 8.15, 0.79], [4.41, 10.46, 1.2], [1.53, 5.06, 7.89], [4.51, 8.26, 8.89], [8.4, 7.58, 5.49], [6.96, 3.48, 2.62], [1.39, 10.1, 0.35], [7.89, 4.28, 9.4], [7.09, 9.38, 8.89], [3.76, 4.35, 0.73], [0.89, 8.74, 5.23], [9.88, 9.54, 7.18], [1.21, 8.08, 2.49], [2.28, 2.0, 6.6], [2.43, 6.16, 4.96], [2.02, 3.57, 10.04], [0.03, 0.65, 6.03], [10.68, 6.4, 6.04], [11.05, 7.9, 9.13], [2.63, 10.63, 6.0], [10.42, 10.0, 2.0], [8.53, 1.52, 1.59], [6.78, 0.7, 3.11], [9.84, 7.76, 3.22], [5.92, 9.32, 6.72], [10.5, 7.64, 0.63], [6.15, 4.39, 7.47], [4.96, 6.43, 4.05], [4.92, 1.52, 6.96], [0.96, 11.02, 8.08], [5.41, 6.14, 1.46], [5.44, 8.54, 2.59], [4.54, 6.34, 6.59], [8.81, 5.03, 4.68], [6.91, 1.42, 8.63], [4.85, 10.78, 8.78], [4.61, 2.12, 9.69], [4.0, 4.83, 8.76]], "Si": [[7.55, 8.97, 10.44], [0.62, 10.96, 1.48], [1.55, 0.55, 6.65], [4.99, 8.97, 1.05], [4.64, 4.89, 7.29], [3.82, 2.25, 6.01], [8.05, 1.38, 7.48], [7.73, 4.3, 7.77], [8.36, 7.98, 3.88], [2.29, 9.0, 5.91], [9.05, 4.56, 10.57], [10.06, 7.26, 10.2], [9.86, 2.33, 1.14], [9.11, 6.07, 5.81], [0.53, 3.97, 2.78], [10.49, 10.99, 7.4], [5.3, 1.25, 8.57], [5.8, 6.93, 2.77], [3.88, 6.81, 5.18], [2.39, 4.96, 9.23], [6.98, 1.97, 2.15], [5.5, 9.33, 8.3], [10.8, 8.38, 2.02], [2.46, 3.41, 0.51]]}}, "density": {"method": "The volume that VASP's r²SCAN+rVV10 gave after the learned potential's quench.", "known_error": "It was 4% from the measured density (root mean square) in 45 oxide glasses and dense films.", "g_per_cm3": 2.99}, "thermal_conductivity": {"method": "Calculated by the harmonic theory of Allen and Feldman, in r²SCAN+rVV10 without spin, by our plane-wave PAW DFT code. That relaxed the cell's atoms again at its volume, to 0.003 eV/Å, and found its force constants by perturbation theory, at 500 eV and Γ. They were interpolated to 4×4×4 wavevectors, with the long-ranged forces of the Born charges. A mode's diffusivity sums its couplings to the others by the heat flux, and we gave that sum's delta function a Gaussian's standard deviation of 1.4 meV, which is four spacings of the lower half of the modes. The modes have Bose–Einstein statistics, and the structure is frozen at every temperature. Anharmonicity, the long free paths of sound waves, any electrons' heat and a film's interfaces are left out.", "known_error": "It usually reads low, and it failed its check on films. For about 55 bulk oxide glasses at room temperature, it gave a median 0.8 of the measured value, and 0.65 to 1.1 for eight in ten. About a quarter of those were measured as diffusivities, which we multiplied by our own heat capacities. For 19 oxide and nitride films the median was 0.8 too, but that range was 0.5 to 1.6, and it predicted the changes between one laboratory's films no better than assuming none. In–Zn and In–Ga–Zn oxides read 0.45 to 0.75, and no oxide of Hf or Zr could be checked. Other temperatures are nearly unchecked, and the cold values can be much lower still, as Si₃N₄'s was at 100 K.", "at_300_k_w_per_m_k": 0.827, "along_x_y_and_z_at_300_k_w_per_m_k": [0.914, 0.815, 0.751], "by_temperature_w_per_m_k": {"100 K": 0.397, "150 K": 0.565, "200 K": 0.683, "250 K": 0.766, "300 K": 0.827, "400 K": 0.909, "500 K": 0.959, "600 K": 0.992}}, "dielectric_response": {"method": "Perturbation theory in r²SCAN+rVV10 by our DFT code, on a shifted 2×2×2 mesh, with the ions' part from the harmonic modes at Γ. One soft mode can dominate that part in a cell.", "known_error": "These weren't themselves checked against measurements. In 356 oxide cells both constants were a median 2% above those of a method in VASP, whose static constant erred by about 25% against measured oxides. That one was 1.6 to 1.8 times too high for five of nine films with much La or Zr, and only 0.4 to 0.6 of the four highest measured constants, those of Nb₂O₅, SrTa₂O₆, LaLuO₃ and a bismuth borate.", "electronic_dielectric_constant": 2.54, "static_dielectric_constant": 6.77, "mean_born_charges_e": {"La": 3.88, "Mg": 2.0, "O": -1.73, "Si": 3.14}}, "run_times": ["r²SCAN+rVV10 relaxation, perturbation theory with a field and Allen–Feldman sums in our DFT code (100 atoms): 445 s on 16 vCPUs (AMD EPYC)."]}